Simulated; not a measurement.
{"formula": "Y4RhBi", "space_group": "P2_1/m", "property": "electric field gradients and quadrupole couplings", "method": {"name": "r²SCAN", "program": "dft", "known_error": "These runs use the DFT code's usual PAW data, as the ground state did."}, "notes": ["Spin–orbit coupling is left out, which can move the gradients at and beside Bi. In our tests it moved some heavy elements' by next to nothing, and Bi's in Bi₂Se₃ by over half.", "The gradients are those of the magnetic state, whose order, uneven filling of the orbitals or slight distortion can give a site a gradient or an asymmetry that the structure's symmetry forbids. Where it makes a site's atoms differ, the largest is given. An NQR line leaves out the hyperfine field of that order, which would split it."], "caution": "Some of these results are doubtful; see the notes after them.", "structure": {"cell": {"a": 6.225, "b": 6.671, "c": 8.667, "beta": 109.69}, "sites": [["Y", "2e", 0.0631, 0.25, 0.411], ["Y", "2e", 0.0998, 0.25, 0.8747], ["Y", "4f", 0.4906, 0.501, 0.296], ["Rh", "2e", 0.7631, 0.25, 0.5691], ["Bi", "2e", 0.7084, 0.25, 0.0471]], "relaxed_in": "r²SCAN", "starting_structure": "a calculated one from the Alexandria database"}, "values": {"sites": {"Y1": {"Vzz_1e21_V_per_m2": -3.41, "asymmetry": 0.89}, "Y2": {"Vzz_1e21_V_per_m2": -5.6, "asymmetry": 0.66}, "Y3": {"Vzz_1e21_V_per_m2": 5.76, "asymmetry": 0.23}, "Rh": {"Vzz_1e21_V_per_m2": 15.7, "asymmetry": 0.98}, "Bi": {"Vzz_1e21_V_per_m2": -18.6, "asymmetry": 0.21, "Vzz_axis": "at 31° to its shortest bond (to Y)", "isotope": "209Bi", "quadrupole_coupling_size_MHz": 190, "highest_NQR_line_MHz": 31.5}}}, "ground_state": {"method": "r²SCAN", "program": "dft", "energy_above_hull_meV_per_atom": 63, "magnetic_order": "ferromagnetic"}, "notes_on_the_results": {"notes": ["The gradients are for atoms at rest. Vzz is the tensor's principal value of largest size. A coupling is the size of eQVzz/h, for the isotope's tabulated quadrupole moment Q (Stone, IAEA, INDC(NDS)-0833, 2021, and for Bi arXiv:2503.19488). A site's number counts its element's sites in the structure's order.", "By Löwdin's projections in the DFT code, Bi's p orbital along the axis of Vzz holds 1.32 electrons, and the two across it 1.31 each on average. These counts move charge from anions to cations, so they compare only between sites with like neighbours, and to about 0.03 electron. In our tests an imbalance of under 0.2 electron followed the gradient poorly.", "At Y1, Y2, Y3 and Rh, a coarser mesh of k-points may change the gradient by up to a quarter, or by 0.04 × 10²¹ V/m² where it is small.", "Where the asymmetry is near 1, Vzz's sign and axis say little.", "The remaining notes are on the crystal's structure and ground state.", "DFT often gives a metal weak moments that the real one lacks, so this one's may not be real."]}, "run_times": {"this_property": ["r²SCAN single point with electric field gradients (12 atoms, 560 k-points, spin-polarised): 2.9 min on 16 vCPUs (Intel Xeon).", "r²SCAN single point with electric field gradients on a coarser k-mesh as a check (12 atoms, 270 k-points, spin-polarised): 1.9 min on 16 vCPUs (Intel Xeon).", "r²SCAN single point (12 atoms, 270 k-points, spin-polarised): 92 s on 16 vCPUs (AMD EPYC).", "Together these used 1.7 vCPU-hours."]}}